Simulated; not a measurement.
{"formula": "MnVSe4", "space_group": "C2/m", "property": "relaxed structure and formation energy", "method": {"name": "r²SCAN+rVV10", "program": "dft", "known_error": "On layered crystals in our tests, it missed measured formation enthalpies by 0.08 eV per atom and volumes by 1.9% on average. Its competing phases and elements may have used any of our builds. Put on one zero, their energies agreed within 0.13 meV per atom in nine of ten, but about one magnetic run in fifty ended in another state."}, "notes": ["The hull is built from a list of measured and predicted phases of these elements, in the same method. Most of those were relaxed by a learned potential and then loosely by DFT, which in a few left the potential's cell as it was.", "In our tests the cohesive energies of 22 transition metals missed by 0.4 eV per atom on average, and a compound carries its elements' errors in proportion.", "The states at the Fermi level are averaged over about 0.1 eV.", "A label such as Se1 counts that element's sites, in the structure's order.", "The formation energy is relative to antiferromagnetic δ-Mn (lower in r²SCAN+rVV10 than its usual form), bcc V and trigonal Se.", "Our list of phases has no other structure of this formula, so none was compared.", "Without a U, r²SCAN+rVV10 can turn an insulating sulfide or selenide with moments into a metal, as r²SCAN did GaV₄S₈ in our tests, though most such metals had no gap in HSE06 either.", "r²SCAN+rVV10 can give a metal moments that are too large, or that the real one lacks, and can choose the wrong order."], "structure": {"cell": {"a": 13.204, "b": 3.461, "c": 6.166, "beta": 118.14}, "sites": [["Mn", "2a", 0, 0, 0], ["V", "2d", 0, 0.5, 0.5], ["Se", "4i", 0.1247, 0, 0.455], ["Se", "4i", 0.376, 0, 0.04]], "relaxed_in": "r²SCAN+rVV10", "before_relaxation": {"source": "a calculated one from the Alexandria database", "space_group": "C2/m", "cell": {"a": 14.25, "b": 3.44, "c": 6.098, "beta": 115.13}, "sites": [["Mn", "2a", 0, 0, 0], ["V", "2d", 0, 0.5, 0.5], ["Se", "4i", 0.1155, 0, 0.4421], ["Se", "4i", 0.3857, 0, 0.0517]]}}, "values": {"formation_energy_eV_per_atom": -0.765, "energy_above_hull_meV_per_atom": 6, "cohesive_energy_eV_per_atom": 3.97, "band_gap_eV": 0.0, "states_at_fermi_level_per_eV_per_atom": 0.31, "unenhanced_sommerfeld_coefficient_mJ_per_K2_per_mol_of_atoms": 0.74, "density_g_per_cm3": 5.64, "volume_Å3_per_atom": 20.71, "magnetic_order": "ferromagnetic", "kind_of_order_is_decided_in_this_method": true, "net_moment_μB_per_formula_unit": 4.15, "dimensions_of_bonding": 2, "is_polar": false, "nearest_neighbours_Å": {"Mn–Se": 2.47, "V–Se": 2.49}, "neighbours": {"Mn": "6 Se (4 at 2.47 and 2 at 2.49 Å) [MnSe₆ octahedron]", "V": "6 Se (4 at 2.49 and 2 at 2.52 Å) [VSe₆ octahedron]", "Se1": "2 V at 2.49 Å and 1 Mn at 2.49 Å", "Se2": "2 Mn at 2.47 Å and 1 V at 2.52 Å"}, "shortest_distances_of_other_pairs_Å": {"Mn–Mn": 3.46, "V–V": 3.46, "Mn–V": 3.54}, "lowest_mixture_of_other_formulas": [{"formula": "MnSe2", "space_group": "P-3m1", "share_of_atoms": 0.5, "formation_energy_eV_per_atom": -0.685, "structure_is_by_analogy": true}, {"formula": "V5Se8", "space_group": "C2/m", "share_of_atoms": 0.374, "formation_energy_eV_per_atom": -0.987, "structure_is_from": "the Materials Project"}, {"formula": "V2Se9", "space_group": "C2/c", "share_of_atoms": 0.126, "formation_energy_eV_per_atom": -0.471, "structure_is_from": "the Materials Project"}], "energy_above_that_mixture_meV_per_atom": 6}, "notes_on_the_results": {"notes": ["DFT reaches this structure both by itself and after a learned potential has taken the relaxation's first steps. No distortion of lower symmetry was looked for, except any that an order of spins or orbitals brings, so the crystal may be unstable against one.", "Through its 6 Se, Mn shares edges with 2 Mn and 4 V. Through its 6 Se, V shares edges with 4 Mn and 2 V.", "The strongest bonds, judged by their lengths, form layers, and the shortest contact between those is Se–Se at 3.54 Å.", "The MnSe₂ in the mixture lies 50 meV per atom below a measured form, which is in space group Pa-3 (COD 1010097)."]}, "run_times": {"relaxation_and_ground_state": ["The learned potential PET-OMat, first guess at the structure, which DFT may not use (6 atoms): 11 s on 4 vCPUs (AMD EPYC).", "r²SCAN+rVV10 single point, 2 runs (6 atoms, 64 k-points, spin-polarised): 11 to 14 s each on 4 vCPUs (AMD EPYC).", "r²SCAN+rVV10 single point, 21 runs (spin-polarised, light settings): from 8 s (6 atoms, 384 k-points) to 34 s (24 atoms, 120 k-points) on 16 vCPUs (AMD EPYC), summing to 5.0 min.", "r²SCAN+rVV10 relaxation, 8 runs (spin-polarised): from 8 s (6 atoms, 135 k-points, 2 steps) to 35 s (12 atoms, 384 k-points, 5 steps) on 16 vCPUs (AMD EPYC), summing to 3.1 min.", "r²SCAN+rVV10 single point with band energies (6 atoms, 768 k-points, bands at 483 k-points, spin-polarised): 20 s on 16 vCPUs (AMD EPYC).", "Together these used 2.3 vCPU-hours."]}}